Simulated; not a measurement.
{"formula": "Ni7Au2", "space_group": "P-31m", "property": "magnetic moments under pressure", "method": {"name": "r²SCAN, from cells of slightly less and more volume with the shape and atoms relaxed, at 0 K", "program": "dft", "known_error": "In our tests of r²SCAN on three strongly magnetic metals, the net moment's fall with pressure was within 12% of the measured one in two of them, but three times too small in YFe₂, and in 29 crystals whose d ln m/d ln V was 1 or more, another meta-GGA found no magnetic order in half, and typically differed by a factor of two in the rest."}, "notes": ["The values leave out spin–orbit coupling.", "The remaining notes are on the crystal's structure and ground state.", "r²SCAN can give a metal moments that are too large, or that the real one lacks, and can choose the wrong order."], "values": {"log_moment_slope_with_log_volume": 1.11, "hydrostatic_bulk_modulus_GPa": 186}, "structure": {"cell": {"a": 4.533, "c": 6.23}, "sites": [["Ni", "1a", 0, 0, 0], ["Ni", "6k", 0.326, 0, 0.3492], ["Au", "2c", "1/3", "2/3", 0]], "relaxed_in": "r²SCAN", "starting_structure": "a guess, made by putting other elements into a known structure and scaling its cell"}, "ground_state": {"method": "r²SCAN", "program": "dft", "energy_above_hull_meV_per_atom": 148, "magnetic_order": "ferromagnetic"}, "notes_on_the_results": {"notes": ["With 2% less and more volume (steps of 0.02 in ln V), and the shape and atoms relaxed, in the same magnetic order, the pressure changes by +3.98 and −3.46 GPa, which is a bulk modulus of 186 GPa. Each 1% of volume changes a by 0.32% and c by 0.36%.", "The integral of the spin density's size, which is 0.70 μB per atom, changes by −1.92% when squeezed and by +2.54% when stretched, so d ln m/d ln V is 1.11. The net moment changes by −0.085 and +0.124 μB per formula unit."]}, "run_times": {"this_property": ["r²SCAN relaxation in a fixed cell, 5 runs (9 atoms, 968 k-points, spin-polarised): from 13 s (1 step) to 41 s (3 steps) on 16 vCPUs, summing to 2.3 min."]}}